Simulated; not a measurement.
{"material": "amorphous SiO₂/largely crystalline HfO₂ with an oxide layer of 75% Gd and 25% Be", "family": "dipole layers between amorphous silica and largely crystalline hafnia", "design": {"dopant": "Be", "codopant": "Gd", "share": 75}, "added_cations_1e14_per_cm2": {"Be": 1.81, "Gd": 5.44}, "method": "Learned potentials made this structure. NEP89 quenched the two films, and PET-MAD relaxed them, and then, with every mass set to 25 u, melted the middle of the stack at 5000 K, held it at 3200 K for 4.5 ps, cooled it to 1400 K in 9 ps and then to 100 K, and relaxed it. r²SCAN in VASP at 420 eV (PAW, Γ point, dipole correction) then relaxed it for up to 12 steps, towards 0.12 eV/Å. Atoms tagged 0 stayed where the potentials put them, and those tagged 2 moved as one body. A threshold shift is the vacuum step of a blank, which is the same stack with a layer of HfO₂, less this stack's. The learned potential is poor for open 4f shells, so it melted Y in place of Gd, and only the DFT relaxation tells the two apart. There Gd is trivalent, with its 4f electrons held in the core, so their levels are left out of the gap. Our DFT code has no PAW file of Eu, Gd or Yb with 4f in the core, so VASP calculated these cells. The undoped ones are our DFT code's.", "check_against_measurements": "This method missed its check: for six elements, differences between mean shifts were 0.32 V off, where 0.25 was allowed and predicting no change gives 0.44. That supports a large change's direction, and not its size. The other quantities are unchecked. No measured shift was compared for Be. Measured with Gd alone, in other stacks: about −0.35 V from a cap of unknown dose, though +0.11 V without the gate's silicon overlayer (Caraveo-Frescas et al., Applied Physics Letters, 2012).", "limits": "There is no silicon channel, gate metal or fixed charge, and the layer was put at the interface by hand. The potentials have no explicit long-range electrostatics. PET-MAD's energies favour large dipoles more than r²SCAN's do, so it probably exaggerates differences between layers. The slab's free faces can set its gap. The melt's height is fixed by an assumed volume for each oxide, which the added thickness mostly repeats.", "note": "This is one small glass. Its step scatters from glass to glass by 0.6 to 1.2 V, depending on the layer, so only the mean of many is a prediction. A state's shares are of its weight inside VASP's PAW spheres, and another division would give other shares.", "zero_of_the_shifts": "The blank only adds HfO₂ to HfO₂, which should shift nothing, yet its vacuum step lies 0.26 ± 0.05 V from that of the stack with no layer, for an unknown cause. So the zero of these shifts is unsure by about that much, and those from the blank were mostly more negative than the measured ones.", "threshold_shift_of_all_cells_V": {"mean": -0.339, "standard_error": 0.062, "cells": 125, "mean_from_the_stack_with_no_layer": -0.072}, "r2SCAN": {"vacuum_step_hafnia_less_silica_eV": -0.493, "slab_gap_eV": 3.311, "highest_filled_state_shares": {"Si": 0.0, "O": 0.92, "Hf": 0.08, "Be": 0.0, "Gd": 0.0}, "lowest_empty_state_shares": {"Si": 0.0, "O": 0.16, "Hf": 0.84, "Be": 0.0, "Gd": 0.0}, "threshold_shift_V": -0.668, "largest_force_left_eV_per_angstrom": 0.17, "dopants": {"Be": {"effective_coordination_number": 2.77, "oxygen_bond_angstrom": 1.549, "share_of_its_oxygens_on_Si": 0.5, "share_of_its_oxygens_on_Hf": 0.5}, "Gd": {"effective_coordination_number": 5.62, "oxygen_bond_angstrom": 2.318, "share_of_its_oxygens_on_Si": 0.58, "share_of_its_oxygens_on_Hf": 0.58}}, "Si_O_Si_bridges": 40, "oxygens_on_one_Si": 16, "O_O_bonds": 0}, "structure_from_the_learned_potentials": {"cell_angstrom": [10.5, 10.5, 29.0], "elements": "Si Si O O Si O Si O Si Si O O O O O O Si O O Si O O Si O O O O O Si O O O O Si O O Si Si O O Si O Si Si O O Si Si O O O O O O Si O O O O O O O Si O O Si O Si Si O O Si O O O O O O Hf O Hf O O O Hf O O O O O O O Hf O O Hf O O O Hf O Hf Hf Hf Hf O Hf O Hf Hf O Hf O O O O O Hf O O Hf Hf O O Hf Hf O O O O O O O O O Hf Hf O O O Hf O Hf Hf Be Gd O O O Gd O O Gd O Be Gd O Gd O O Gd O O", "tags": "0101000011100001110111100100111111100110000111000101011000111001111011102221111221112111112212221111212212212112212121122121211112111222112111121111111111111111111", "positions_angstrom": [[4.026, 0.804, 6.075], [8.613, 6.354, 12.8], [7.85, 9.579, 5.229], [10.122, 6.871, 12.391], [6.425, 9.243, 5.987], [7.815, 1.216, 8.443], [9.622, 6.257, 5.904], [5.628, 2.714, 8.722], [6.056, 7.894, 11.473], [3.099, 2.022, 10.59], [3.011, 4.251, 13.408], [0.784, 2.546, 5.384], [5.471, 4.987, 5.436], [0.204, 5.222, 5.204], [9.85, 6.064, 7.523], [6.119, 7.609, 9.87], [7.023, 2.192, 9.44], [2.036, 9.466, 9.07], [6.724, 6.075, 7.496], [6.611, 6.252, 9.109], [10.288, 4.641, 9.722], [3.851, 0.665, 10.227], [5.62, 4.075, 15.859], [9.876, 7.841, 5.557], [8.093, 5.905, 5.395], [6.038, 9.527, 11.69], [2.8, 4.302, 5.324], [1.184, 4.244, 7.397], [8.781, 4.69, 10.373], [6.81, 1.429, 10.825], [1.448, 6.598, 9.018], [1.795, 1.802, 9.493], [4.99, 1.077, 12.599], [4.687, 3.979, 9.015], [5.524, 5.182, 9.66], [3.598, 0.368, 7.609], [8.024, 10.09, 8.353], [1.307, 8.122, 9.668], [8.076, 5.993, 9.717], [4.524, 2.376, 5.919], [1.084, 0.961, 5.688], [5.212, 10.276, 5.603], [9.383, 9.387, 5.799], [9.582, 9.699, 10.485], [1.255, 1.993, 14.558], [3.067, 10.249, 13.952], [1.238, 4.073, 5.785], [2.177, 0.593, 8.397], [4.113, 4.438, 7.576], [7.306, 7.259, 12.32], [6.049, 7.687, 5.588], [1.675, 8.266, 11.4], [2.629, 0.649, 5.207], [8.086, 9.56, 9.878], [6.446, 0.595, 12.136], [6.734, 9.429, 7.589], [9.28, 9.691, 7.404], [1.032, 0.646, 7.275], [0.133, 2.855, 11.567], [2.584, 1.956, 12.109], [10.236, 8.4, 9.745], [10.432, 10.447, 5.106], [4.257, 4.004, 6.019], [7.483, 0.652, 13.326], [8.606, 4.931, 11.987], [0.38, 8.3, 12.529], [9.816, 9.448, 12.079], [0.467, 5.274, 8.417], [4.077, 9.773, 15.172], [0.243, 4.459, 14.534], [0.795, 8.503, 14.07], [6.55, 6.152, 5.902], [5.504, 9.775, 23.082], [7.97, 8.356, 21.74], [2.954, 9.899, 23.195], [1.347, 1.788, 17.065], [2.212, 4.626, 17.873], [0.211, 1.256, 21.156], [3.06, 2.72, 17.858], [10.477, 9.927, 23.238], [9.806, 1.352, 22.885], [1.069, 7.911, 17.12], [0.181, 8.202, 21.12], [10.15, 0.606, 10.074], [9.572, 4.69, 22.752], [9.134, 10.34, 19.477], [1.591, 2.809, 19.481], [10.255, 5.082, 17.053], [3.937, 0.842, 18.316], [0.217, 4.753, 21.006], [3.065, 6.556, 23.123], [7.994, 4.504, 21.568], [5.827, 1.456, 19.08], [0.569, 3.015, 23.032], [8.438, 6.382, 23.213], [6.725, 9.96, 21.512], [9.842, 2.927, 18.26], [5.152, 0.467, 15.314], [5.4, 4.984, 21.119], [2.701, 6.667, 17.667], [5.533, 1.3, 21.276], [5.465, 7.819, 18.996], [4.209, 8.238, 22.634], [1.898, 3.011, 21.506], [7.237, 1.104, 15.298], [2.721, 8.266, 21.219], [1.61, 9.962, 21.589], [7.878, 9.653, 15.695], [4.26, 1.052, 22.886], [8.024, 9.718, 17.819], [1.263, 6.592, 19.322], [9.631, 8.031, 22.79], [0.378, 6.442, 23.094], [6.921, 6.425, 19.636], [2.799, 4.804, 21.279], [8.96, 7.941, 18.143], [5.786, 1.742, 23.894], [6.059, 4.582, 19.146], [5.413, 8.228, 21.0], [8.656, 2.962, 23.594], [6.935, 6.33, 21.696], [0.46, 4.537, 18.894], [8.044, 0.872, 22.164], [4.559, 3.18, 19.066], [4.328, 4.939, 22.788], [1.191, 3.357, 13.114], [2.514, 6.381, 15.677], [1.427, 10.074, 19.453], [3.627, 8.476, 18.398], [3.485, 3.016, 22.957], [6.449, 9.956, 19.458], [7.003, 2.918, 19.704], [6.146, 2.914, 14.832], [5.557, 6.768, 23.07], [2.739, 1.148, 21.365], [1.692, 6.466, 21.525], [10.441, 3.133, 16.13], [9.0, 2.041, 15.53], [6.017, 4.295, 23.574], [4.103, 3.381, 16.189], [0.088, 1.112, 18.907], [6.456, 8.316, 17.385], [0.175, 8.473, 18.825], [6.846, 2.809, 22.654], [0.316, 1.871, 10.463], [6.824, 7.686, 15.395], [4.755, 8.328, 14.866], [8.559, 6.508, 14.416], [6.474, 4.311, 17.187], [0.219, 6.525, 15.465], [5.522, 5.536, 15.085], [3.629, 3.49, 10.142], [3.816, 6.222, 13.98], [6.973, 1.048, 17.426], [3.367, 9.942, 17.931], [3.95, 2.151, 14.116], [4.602, 7.529, 12.106], [3.695, 9.784, 11.88], [7.995, 3.422, 9.803], [4.555, 6.093, 18.423], [1.016, 10.403, 15.527], [2.983, 9.876, 16.392], [10.176, 10.264, 17.305]]}, "structure_after_r2SCAN": {"cell_angstrom": [10.5, 10.5, 29.0], "elements": "Si Si O O Si O Si O Si Si O O O O O O Si O O Si O O Si O O O O O Si O O O O Si O O Si Si O O Si O Si Si O O Si Si O O O O O O Si O O O O O O O Si O O Si O Si Si O O Si O O O O O O Hf O Hf O O O Hf O O O O O O O Hf O O Hf O O O Hf O Hf Hf Hf Hf O Hf O Hf Hf O Hf O O O O O Hf O O Hf Hf O O Hf Hf O O O O O O O O O Hf Hf O O O Hf O Hf Hf Be Gd O O O Gd O O Gd O Be Gd O Gd O O Gd O O", "tags": "0101000011100001110111100100111111100110000111000101011000111001111011102221111221112111112212221111212212212112212121122121211112111222112111121111111111111111111", "positions_angstrom": [[4.026, 0.804, 6.075], [8.457, 6.248, 12.683], [7.85, 9.579, 5.229], [9.906, 6.781, 12.14], [6.425, 9.243, 5.987], [7.815, 1.216, 8.443], [9.622, 6.257, 5.904], [5.628, 2.714, 8.722], [5.914, 7.83, 11.364], [2.867, 2.088, 10.465], [2.76, 4.107, 13.229], [0.784, 2.546, 5.384], [5.471, 4.987, 5.436], [0.204, 5.222, 5.204], [9.85, 6.064, 7.523], [6.098, 7.573, 9.772], [7.014, 2.189, 9.415], [2.021, 9.403, 9.088], [6.724, 6.075, 7.496], [6.628, 6.2, 9.099], [10.298, 4.676, 9.731], [3.528, 0.716, 9.952], [5.522, 3.841, 15.62], [9.876, 7.841, 5.557], [8.093, 5.905, 5.395], [5.871, 9.467, 11.496], [2.8, 4.302, 5.324], [1.184, 4.244, 7.397], [8.788, 4.616, 10.36], [6.78, 1.429, 10.788], [1.471, 6.56, 8.955], [1.601, 1.93, 9.35], [4.801, 1.005, 12.322], [4.672, 3.968, 9.014], [5.536, 5.139, 9.678], [3.598, 0.368, 7.609], [8.024, 10.09, 8.353], [1.257, 8.051, 9.615], [8.08, 5.95, 9.732], [4.524, 2.376, 5.919], [1.084, 0.961, 5.688], [5.212, 10.276, 5.603], [9.383, 9.387, 5.799], [9.568, 9.642, 10.464], [1.114, 1.849, 14.383], [2.937, 10.096, 13.733], [1.238, 4.073, 5.785], [2.177, 0.593, 8.397], [4.113, 4.438, 7.576], [7.113, 7.173, 12.295], [6.049, 7.687, 5.588], [1.589, 8.08, 11.334], [2.629, 0.649, 5.207], [8.061, 9.545, 9.878], [6.293, 0.507, 11.994], [6.734, 9.429, 7.589], [9.28, 9.691, 7.404], [1.032, 0.646, 7.275], [-0.103, 2.863, 11.414], [2.343, 1.875, 11.958], [10.19, 8.346, 9.682], [10.432, 10.447, 5.106], [4.257, 4.004, 6.019], [7.309, 0.425, 13.196], [8.437, 4.793, 11.955], [0.29, 8.104, 12.434], [9.841, 9.378, 12.052], [0.467, 5.274, 8.417], [3.93, 9.578, 14.968], [0.038, 4.282, 14.474], [0.726, 8.174, 13.971], [6.55, 6.152, 5.902], [5.539, 9.343, 22.844], [8.004, 7.924, 21.501], [2.989, 9.466, 22.957], [1.328, 1.488, 16.84], [2.186, 4.25, 17.693], [0.231, 0.802, 20.908], [3.047, 2.369, 17.647], [10.512, 9.494, 23.0], [9.84, 0.92, 22.647], [1.174, 7.658, 17.072], [0.22, 7.781, 20.899], [10.163, 0.528, 10.044], [9.607, 4.257, 22.514], [9.241, 9.727, 19.224], [1.617, 2.374, 19.266], [10.154, 4.732, 17.018], [3.9, 0.485, 18.119], [0.267, 4.318, 20.81], [3.1, 6.124, 22.884], [8.028, 4.072, 21.33], [5.782, 1.064, 18.88], [0.604, 2.583, 22.793], [8.473, 5.949, 22.975], [6.76, 9.528, 21.274], [9.855, 2.517, 18.107], [5.034, 0.247, 15.102], [5.443, 4.564, 20.881], [2.699, 6.319, 17.512], [5.568, 0.867, 21.038], [5.487, 7.45, 18.768], [4.243, 7.806, 22.395], [1.933, 2.579, 21.268], [7.116, 0.896, 15.148], [2.756, 7.833, 20.981], [1.645, 9.529, 21.35], [7.792, 9.438, 15.452], [4.295, 0.62, 22.648], [8.031, 9.366, 17.534], [1.254, 6.172, 19.15], [9.666, 7.599, 22.552], [0.413, 6.009, 22.856], [6.959, 6.037, 19.405], [2.834, 4.371, 21.04], [9.114, 7.584, 17.492], [5.821, 1.31, 23.655], [6.068, 4.206, 18.895], [5.434, 7.833, 20.764], [8.691, 2.529, 23.356], [6.969, 5.898, 21.457], [0.483, 4.132, 18.738], [8.079, 0.439, 21.926], [4.569, 2.819, 18.811], [4.363, 4.507, 22.549], [0.952, 3.262, 13.009], [2.387, 6.053, 15.57], [1.46, 9.646, 19.166], [3.692, 8.13, 18.128], [3.52, 2.584, 22.718], [6.513, 9.572, 19.233], [6.99, 2.526, 19.421], [6.049, 2.676, 14.6], [5.592, 6.336, 22.831], [2.773, 0.715, 21.126], [1.727, 6.033, 21.286], [10.347, 2.858, 15.987], [8.898, 1.799, 15.354], [6.052, 3.862, 23.335], [4.031, 3.123, 15.993], [0.122, 0.713, 18.665], [6.517, 7.942, 17.18], [0.121, 8.08, 18.68], [6.881, 2.377, 22.416], [0.192, 1.874, 10.334], [6.692, 7.519, 15.1], [4.572, 8.127, 14.661], [8.467, 6.354, 14.289], [6.43, 4.04, 16.923], [-0.035, 6.373, 15.592], [5.336, 5.295, 14.861], [3.555, 3.507, 10.096], [3.605, 6.071, 13.788], [6.926, 0.683, 17.23], [3.262, 9.591, 17.747], [3.742, 1.982, 13.931], [4.431, 7.468, 11.896], [3.5, 9.7, 11.602], [8.017, 3.4, 9.686], [4.552, 5.735, 18.252], [0.885, 10.216, 15.272], [2.852, 9.634, 16.191], [10.058, 10.09, 17.021]]}, "run_times": ["melt and quench of 2 cells with the learned potential PET-MAD, 64 runs (163 atoms): 2,070 to 7,181 s each on 4 vCPUs (AMD EPYC, Intel Xeon).", "r²SCAN relaxation in VASP, 127 runs (163 atoms): 736 to 7,932 s each on 16 vCPUs (AMD EPYC, Intel Xeon).", "HSE06 single point in VASP, 4 runs (163 atoms): 1,262 to 3,246 s each on 16 vCPUs (AMD EPYC)."]}